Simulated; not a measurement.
{"material": "amorphous SiO₂/largely crystalline HfO₂ with an oxide layer of 75% Zr and 25% Mg", "family": "dipole layers between amorphous silica and largely crystalline hafnia", "design": {"dopant": "Mg", "codopant": "Zr", "share": 75}, "added_cations_1e14_per_cm2": {"Mg": 1.81, "Zr": 5.44}, "method": "Learned potentials made this structure. NEP89 quenched the two films, and PET-MAD relaxed them, and then, with every mass set to 25 u, melted the middle of the stack at 5000 K, held it at 3200 K for 4.5 ps, cooled it to 1400 K in 9 ps and then to 100 K, and relaxed it. r²SCAN at 500 eV (PAW, Γ point, dipole correction) then relaxed it for up to 12 steps, towards 0.12 eV/Å. Atoms tagged 0 stayed where the potentials put them, and those tagged 2 moved as one body. The undoped stacks' and crystalline oxides' values were calculated beforehand in the DFT code, with the same PAW files. A threshold shift is the vacuum step of a blank, which is the same stack with a layer of HfO₂, less this stack's.", "check_against_measurements": "This method missed its check: for six elements, differences between mean shifts were 0.32 V off, where 0.25 was allowed and predicting no change gives 0.44. That supports a large change's direction, and not its size. The other quantities are unchecked. No measured shift was compared for Zr.", "limits": "There is no silicon channel, gate metal or fixed charge, and the layer was put at the interface by hand. The potentials have no explicit long-range electrostatics. PET-MAD's energies favour large dipoles more than r²SCAN's do, so it probably exaggerates differences between layers. The slab's free faces can set its gap. The melt's height is fixed by an assumed volume for each oxide, which the added thickness mostly repeats.", "note": "This is one small glass. Its step scatters from glass to glass by 0.6 to 1.2 V, depending on the layer, so only the mean of many is a prediction. A state's shares are as the DFT code divides it among the atoms, and another division would give other shares.", "zero_of_the_shifts": "The blank only adds HfO₂ to HfO₂, which should shift nothing, yet its vacuum step lies 0.26 ± 0.05 V from that of the stack with no layer, for an unknown cause. So the zero of these shifts is unsure by about that much, and those from the blank were mostly more negative than the measured ones. This layer's mean shift is negative from the blank and positive from the stack with no layer, so the calculation doesn't show which way it moves a threshold.", "threshold_shift_of_all_cells_V": {"mean": -0.092, "standard_error": 0.061, "cells": 128, "mean_from_the_stack_with_no_layer": 0.173}, "r2SCAN": {"vacuum_step_hafnia_less_silica_eV": -1.308, "slab_gap_eV": 4.07, "highest_filled_state_shares": {"O": 0.95, "Si": 0.0, "Hf": 0.05, "Zr": 0.0, "Mg": 0.0}, "lowest_empty_state_shares": {"O": 0.4, "Si": 0.02, "Hf": 0.12, "Zr": 0.45, "Mg": 0.02}, "threshold_shift_V": -0.553, "largest_force_left_eV_per_angstrom": 0.118, "dopants": {"Mg": {"effective_coordination_number": 4.44, "oxygen_bond_angstrom": 2.056, "share_of_its_oxygens_on_Si": 0.44, "share_of_its_oxygens_on_Hf": 0.44}, "Zr": {"effective_coordination_number": 4.91, "oxygen_bond_angstrom": 2.063, "share_of_its_oxygens_on_Si": 0.48, "share_of_its_oxygens_on_Hf": 0.56}}, "Si_O_Si_bridges": 42, "oxygens_on_one_Si": 13, "O_O_bonds": 0}, "structure_from_the_learned_potentials": {"cell_angstrom": [10.5, 10.5, 29.0], "elements": "O O O O Si O Si O O O O O Si O O Si Si Si O Si Si O O O Si O Si O O Si O O O Si O O O O O Si Si O O Si O O O O O Si Si O O O O O O Si Si O Si O O O Si Si O O Si O O Si O Hf Hf O O O O O O O O O O O O Hf O O Hf Hf O O O Hf Hf O O Hf O Hf Hf O Hf Hf Hf Hf O O Hf O Hf O O O O O O O O O O Hf O O O O Hf Hf Hf Hf O O O O Hf O Hf O O Hf O O O Zr O Zr O O Mg O Mg O O Zr O O O O Zr O Zr Zr O O", "tags": "0100111100100001010001101111000100100000111011001000101111110001101011012121122222111221122212221112111211211122221211112111212221121222222121111111111111111111111111", "positions_angstrom": [[7.958, 3.794, 7.647], [6.134, 8.483, 10.01], [5.118, 6.359, 5.347], [9.864, 5.05, 6.096], [2.877, 9.687, 9.574], [0.922, 2.859, 9.857], [3.722, 5.125, 10.387], [5.122, 5.946, 10.011], [9.252, 0.925, 7.799], [0.346, 1.408, 5.666], [2.466, 3.382, 13.696], [6.62, 9.999, 7.661], [1.799, 3.466, 8.61], [5.679, 4.941, 7.436], [5.818, 0.955, 5.488], [1.565, 7.428, 11.134], [1.825, 1.175, 6.343], [6.344, 6.95, 10.534], [1.164, 7.209, 6.554], [4.845, 2.131, 6.039], [5.746, 4.946, 5.803], [6.614, 3.313, 9.68], [7.267, 1.246, 13.944], [1.703, 10.051, 6.349], [0.977, 1.341, 10.48], [6.166, 6.994, 12.121], [8.943, 3.616, 12.651], [8.746, 2.764, 11.254], [5.318, 7.782, 7.677], [0.31, 5.913, 7.128], [3.46, 8.271, 6.002], [1.888, 10.5, 14.644], [8.858, 8.914, 8.828], [5.643, 9.071, 8.61], [2.544, 8.743, 10.889], [2.117, 8.838, 8.427], [7.311, 4.863, 5.338], [4.976, 3.59, 5.287], [1.847, 2.175, 7.631], [2.095, 8.552, 6.829], [9.271, 7.424, 9.418], [7.738, 0.751, 9.849], [6.279, 1.793, 11.669], [9.296, 1.217, 6.169], [4.0, 4.266, 11.724], [3.224, 4.06, 9.232], [4.357, 10.012, 8.928], [9.771, 6.56, 8.153], [7.926, 6.698, 10.061], [6.4, 3.652, 8.12], [5.002, 7.804, 6.077], [8.697, 2.614, 5.593], [0.073, 7.487, 10.425], [8.28, 0.032, 5.62], [10.285, 0.319, 10.067], [4.457, 5.314, 14.071], [2.467, 6.159, 10.652], [9.011, 0.036, 9.115], [0.267, 6.446, 16.424], [4.967, 2.767, 13.72], [6.719, 10.214, 6.024], [3.318, 1.574, 5.765], [5.481, 2.404, 7.549], [1.054, 1.376, 12.084], [7.382, 2.166, 10.548], [8.514, 4.124, 6.151], [2.334, 0.654, 9.907], [6.064, 8.851, 5.399], [6.408, 2.384, 13.165], [7.393, 3.697, 13.198], [1.253, 4.799, 7.86], [3.933, 3.985, 13.328], [6.313, 2.467, 21.889], [7.464, 9.162, 19.748], [7.778, 2.465, 23.282], [5.852, 6.646, 16.091], [5.044, 0.722, 20.133], [1.06, 5.968, 21.893], [1.06, 9.472, 21.889], [1.063, 2.47, 21.899], [9.036, 9.48, 21.692], [3.824, 7.721, 23.648], [4.427, 0.694, 15.869], [4.92, 2.843, 17.811], [9.993, 4.284, 20.057], [6.63, 4.213, 23.711], [3.787, 9.482, 21.693], [0.661, 9.441, 19.416], [9.043, 9.586, 18.595], [3.822, 4.219, 23.659], [5.2, 7.716, 22.183], [7.783, 5.964, 23.281], [6.004, 9.169, 14.309], [1.385, 7.72, 23.701], [9.038, 2.468, 21.7], [5.194, 0.718, 22.181], [6.824, 2.913, 17.627], [7.644, 7.246, 19.619], [5.287, 7.896, 20.092], [10.444, 0.72, 22.184], [3.703, 7.784, 14.681], [7.8, 5.826, 16.165], [2.645, 0.425, 16.545], [6.636, 7.715, 23.707], [4.126, 9.512, 19.344], [3.788, 7.004, 16.576], [7.783, 9.469, 23.278], [9.55, 2.4, 19.538], [6.173, 9.622, 18.35], [0.958, 9.832, 17.45], [2.532, 5.968, 23.278], [6.31, 9.467, 21.893], [2.531, 2.469, 23.287], [9.07, 4.219, 23.655], [0.107, 0.768, 20.091], [1.378, 0.717, 23.71], [7.105, 1.217, 16.608], [1.809, 2.236, 16.108], [7.401, 5.13, 18.302], [3.087, 0.721, 18.563], [9.07, 0.717, 23.656], [4.353, 6.027, 18.197], [2.398, 8.629, 19.505], [5.797, 5.942, 19.442], [6.627, 0.718, 23.707], [0.179, 5.465, 17.853], [3.82, 0.72, 23.655], [1.382, 4.221, 23.713], [10.448, 7.72, 22.18], [3.984, 2.43, 19.487], [9.325, 6.071, 19.326], [10.446, 4.217, 22.187], [5.208, 4.148, 20.099], [9.037, 5.97, 21.696], [9.074, 7.721, 23.649], [3.79, 5.965, 21.695], [2.531, 9.472, 23.277], [3.787, 2.472, 21.701], [5.195, 4.214, 22.186], [9.531, 5.1, 12.439], [6.311, 5.963, 21.896], [5.916, 10.065, 16.359], [9.267, 7.146, 17.186], [9.918, 5.552, 15.317], [9.032, 8.568, 12.966], [7.91, 9.777, 13.997], [7.739, 6.617, 14.328], [1.218, 1.868, 13.963], [10.115, 2.727, 17.657], [1.927, 6.068, 16.387], [1.965, 8.56, 14.159], [7.688, 2.136, 19.213], [8.545, 2.076, 15.298], [3.946, 8.92, 17.221], [2.253, 3.349, 18.999], [1.305, 3.745, 17.412], [10.362, 7.655, 20.012], [7.769, 9.09, 15.95], [0.349, 7.89, 15.423], [7.707, 3.842, 16.02], [9.702, 6.754, 13.516], [1.185, 7.391, 12.734], [9.663, 9.325, 16.565], [5.558, 7.072, 14.002], [9.52, 0.246, 15.12], [9.811, 2.795, 13.811]]}, "structure_after_r2SCAN": {"cell_angstrom": [10.5, 10.5, 29.0], "elements": "O O O O Si O Si O O O O O Si O O Si Si Si O Si Si O O O Si O Si O O Si O O O Si O O O O O Si Si O O Si O O O O O Si Si O O O O O O Si Si O Si O O O Si Si O O Si O O Si O Hf Hf O O O O O O O O O O O O Hf O O Hf Hf O O O Hf Hf O O Hf O Hf Hf O Hf Hf Hf Hf O O Hf O Hf O O O O O O O O O O Hf O O O O Hf Hf Hf Hf O O O O Hf O Hf O O Hf O O O Zr O Zr O O Mg O Mg O O Zr O O O O Zr O Zr Zr O O", "tags": "0100111100100001010001101111000100100000111011001000101111110001101011012121122222111221122212221112111211211122221211112111212221121222222121111111111111111111111111", "positions_angstrom": [[7.958, 3.794, 7.647], [6.126, 8.487, 10.012], [5.118, 6.359, 5.347], [9.864, 5.05, 6.096], [2.876, 9.689, 9.576], [0.922, 2.858, 9.856], [3.704, 5.14, 10.377], [5.113, 5.95, 10.019], [9.252, 0.925, 7.799], [0.346, 1.408, 5.666], [2.419, 3.445, 13.702], [6.62, 9.999, 7.661], [1.799, 3.466, 8.61], [5.679, 4.941, 7.436], [5.818, 0.955, 5.488], [1.548, 7.438, 11.137], [1.825, 1.175, 6.343], [6.337, 6.953, 10.54], [1.164, 7.209, 6.554], [4.845, 2.131, 6.039], [5.746, 4.946, 5.803], [6.617, 3.327, 9.681], [7.186, 1.271, 13.981], [1.703, 10.051, 6.349], [0.986, 1.345, 10.491], [6.166, 7.015, 12.128], [8.908, 3.645, 12.665], [8.729, 2.788, 11.272], [5.318, 7.782, 7.677], [0.31, 5.913, 7.128], [3.46, 8.271, 6.002], [1.889, 10.56, 14.683], [8.858, 8.914, 8.828], [5.643, 9.071, 8.61], [2.531, 8.753, 10.892], [2.117, 8.838, 8.427], [7.311, 4.863, 5.338], [4.976, 3.59, 5.287], [1.847, 2.175, 7.631], [2.095, 8.552, 6.829], [9.265, 7.423, 9.416], [7.749, 0.768, 9.852], [6.268, 1.81, 11.667], [9.296, 1.217, 6.169], [3.956, 4.269, 11.706], [3.221, 4.072, 9.22], [4.357, 10.012, 8.928], [9.771, 6.56, 8.153], [7.916, 6.702, 10.054], [6.4, 3.652, 8.12], [5.002, 7.804, 6.077], [8.697, 2.614, 5.593], [0.06, 7.492, 10.429], [8.28, 0.032, 5.62], [10.294, 0.319, 10.073], [4.43, 5.361, 14.038], [2.452, 6.177, 10.638], [9.015, 0.04, 9.12], [0.253, 6.544, 16.461], [4.916, 2.8, 13.698], [6.719, 10.214, 6.024], [3.318, 1.574, 5.765], [5.481, 2.404, 7.549], [1.06, 1.391, 12.097], [7.376, 2.181, 10.553], [8.514, 4.124, 6.151], [2.342, 0.66, 9.913], [6.064, 8.851, 5.399], [6.36, 2.406, 13.162], [7.359, 3.709, 13.214], [1.253, 4.799, 7.86], [3.892, 4.027, 13.314], [6.34, 2.622, 21.933], [7.503, 9.314, 19.783], [7.805, 2.619, 23.325], [5.832, 6.693, 16.099], [5.063, 0.873, 20.172], [1.087, 6.122, 21.936], [1.087, 9.626, 21.932], [1.09, 2.625, 21.942], [9.063, 9.635, 21.735], [3.851, 7.876, 23.692], [4.444, 0.78, 15.885], [4.946, 2.964, 17.856], [10.022, 4.436, 20.111], [6.657, 4.367, 23.755], [3.814, 9.636, 21.736], [0.683, 9.578, 19.446], [9.067, 9.706, 18.611], [3.849, 4.374, 23.702], [5.227, 7.87, 22.226], [7.809, 6.119, 23.324], [6.016, 9.184, 14.346], [1.412, 7.875, 23.744], [9.065, 2.623, 21.743], [5.221, 0.872, 22.225], [6.849, 3.015, 17.674], [7.668, 7.4, 19.665], [5.306, 8.043, 20.142], [10.471, 0.875, 22.227], [3.688, 7.83, 14.719], [7.787, 5.91, 16.218], [2.663, 0.524, 16.571], [6.662, 7.87, 23.751], [4.152, 9.654, 19.39], [3.794, 7.115, 16.624], [7.81, 9.624, 23.321], [9.597, 2.549, 19.59], [6.194, 9.762, 18.397], [0.98, 9.928, 17.475], [2.559, 6.122, 23.321], [6.336, 9.621, 21.936], [2.558, 2.623, 23.33], [9.097, 4.374, 23.699], [0.136, 0.906, 20.132], [1.405, 0.872, 23.754], [7.106, 1.321, 16.659], [1.803, 2.317, 16.124], [7.407, 5.263, 18.344], [3.104, 0.85, 18.59], [9.096, 0.871, 23.7], [4.394, 6.177, 18.253], [2.423, 8.779, 19.544], [5.821, 6.088, 19.5], [6.654, 0.872, 23.75], [0.124, 5.542, 17.872], [3.847, 0.875, 23.698], [1.409, 4.376, 23.756], [10.474, 7.875, 22.223], [3.997, 2.57, 19.52], [9.347, 6.211, 19.371], [10.473, 4.372, 22.23], [5.231, 4.29, 20.144], [9.064, 6.125, 21.739], [9.101, 7.876, 23.692], [3.817, 6.12, 21.739], [2.558, 9.627, 23.32], [3.814, 2.627, 21.744], [5.221, 4.368, 22.23], [9.487, 5.134, 12.465], [6.338, 6.118, 21.94], [5.929, 10.153, 16.395], [9.278, 7.274, 17.212], [9.921, 5.636, 15.349], [9.003, 8.589, 12.985], [7.905, 9.824, 14.015], [7.728, 6.647, 14.364], [1.192, 1.905, 13.981], [10.139, 2.849, 17.709], [1.92, 6.166, 16.477], [1.96, 8.614, 14.165], [7.743, 2.257, 19.251], [8.483, 2.141, 15.302], [3.984, 9.032, 17.258], [2.273, 3.48, 18.994], [1.322, 3.861, 17.405], [10.392, 7.79, 20.044], [7.774, 9.186, 15.988], [0.354, 7.97, 15.44], [7.7, 3.94, 16.051], [9.687, 6.787, 13.54], [1.176, 7.416, 12.739], [9.689, 9.421, 16.582], [5.556, 7.106, 14.017], [9.505, 0.32, 15.116], [9.775, 2.826, 13.821]]}, "run_times": ["melt and quench of 2 cells with the learned potential PET-MAD, 64 runs (166 atoms): 2,265 to 5,915 s each on 4 vCPUs (AMD EPYC, Intel Xeon).", "r²SCAN relaxation, 128 runs (166 atoms): 116 to 1,186 s each on 16 vCPUs (AMD EPYC, Intel Xeon).", "HSE06 single point, 4 runs (166 atoms): 663 to 795 s each on 16 vCPUs (AMD EPYC, Intel Xeon)."]}